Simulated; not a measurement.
{"formula": "MgCd3Te4", "space_group": "P-43m", "property": "core-level binding energy in X-ray photoemission", "of": {"line": "Te 3d5/2"}, "method": {"name": "HSE06 without the valence electrons' spin–orbit coupling, with a core electron taken out of one atom in a supercell of 32 atoms, and the valence electrons relaxed (ΔSCF)", "program": "dft", "known_error": "In our tests without moments, this calculation in HSE06 put 15 measured lines of elements past Ti too low by 0.4 to 2.8 eV, so only differences between one element's crystals should be set against measurements."}, "notes": ["The hole leaves the supercell charged. The DFT code adds 0.30 eV for its periodic images, with the electrons' permittivity of 6.7 that it gives in r²SCAN.", "Counted from the valence band's top, an energy tells as much of that top as of the atom's charge, and a spectrum that is counted from the Fermi level would lie higher.", "If the valence band's top is mainly of the p states of Te, spin–orbit coupling would raise it, and the energy with it, by tenths of an eV.", "The energies are the calculation's own, with no measured line to set their scale. In the supercell, the DFT code's search for a lower state of the electrons was off. Satellites, vibrations and surfaces are left out.", "The remaining notes are on the crystal's structure and ground state.", "The gap in r²SCAN+rVV10 is typically 20 to 30% too narrow, by our tests.", "With spin–orbit coupling a gap in r²SCAN+rVV10 is usually too narrow, so it needn't be nearer the real one than the gap without."], "structure": {"cell": {"a": 6.496}, "sites": [["Mg", "1a", 0, 0, 0], ["Cd", "3c", 0, 0.5, 0.5], ["Te", "4e", 0.2472, 0.2472, 0.2472]], "relaxed_in": "r²SCAN+rVV10", "starting_structure": "an ordered model of a disordered alloy, made by putting other elements into a structure from the Materials Project or the Crystallography Open Database and relaxing it with the learned potential PET-OMat"}, "values": {"binding_energy_from_the_valence_band_top_eV": 568.69, "counted_from": "the valence band's top"}, "ground_state": {"method": "r²SCAN+rVV10", "program": "dft", "energy_above_hull_meV_per_atom": 2, "magnetic_order": "none"}, "notes_on_the_results": {"notes": ["The same calculation in plain r²SCAN gives 571.62 eV. Part of that difference is the core's own, and alike in all of the element's crystals."]}, "run_times": {"this_property": ["HSE06 single point (8 atoms, 32 k-points): 16 s on 16 vCPUs (AMD EPYC).", "r²SCAN DFPT permittivity and Born charges with their ground state (8 atoms, 5×5×5 k-mesh, further k-points of its own for the field's response): 38 s on 16 vCPUs (AMD EPYC).", "pydefect, image-charge correction: 2 s on 4 vCPUs (AMD EPYC).", "HSE06 ΔSCF core-level binding energy from a ground state and a spin-polarised core-hole run (32 atoms, 2×2×2 k-mesh): 13 min on 32 vCPUs (AMD EPYC).", "r²SCAN+rVV10 single point (8 atoms, 32 k-points): 8 s on 4 vCPUs (AMD EPYC).", "r²SCAN single point (8 atoms, 32 k-points): 6 s on 4 vCPUs (AMD EPYC).", "r²SCAN ΔSCF core-level binding energy from a ground state and a spin-polarised core-hole run (32 atoms, 2×2×2 k-mesh): 54 s on 16 vCPUs (AMD EPYC).", "Together these used 7.5 vCPU-hours."]}}